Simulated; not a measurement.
{"material": "PdSn on N-terminated diamond(110)", "family": "contacts to diamond", "design": {"semiconductor": "diamond", "face": "(110)", "contact": "PdSn", "termination": "N"}, "name": "PdSn on N-terminated diamond(110)", "semiconductor": "diamond", "semiconductor_face": "(110)", "contact": "PdSn", "contact_structure": "relaxed from COD 9008938", "contact_space_group": "Pnma", "spin": "none, so any magnetic order is left out", "terminating_element": "N", "segregated_element": null, "method": "Periodic cells of alternating semiconductor and contact, each with two interfaces and its own orientation of the contact, which takes the strain. The learned potential PET-MAD chose each cell's endings and arrangement. Our DFT code then relaxed all but the semiconductor's middle in r²SCAN (PAW, 480 eV). A barrier joins r²SCAN's Fermi level to the bulk's HSE06 band edges through the electrostatic potential in that middle, with spin–orbit coupling in the valence edge. It and the interface energy are means of the cell's two interfaces. The interface energy is against the bulk semiconductor and the strained contact, whose strain energy is the learned potential's, at the chemical potentials given, which are in the middle of any range that is left free, and against the pure element for any added atoms. That with no reservoir has each cell at the potentials that favour it least, of those that the two crystals allow. A relaxation has settled once its forces are under 0.12 eV/Å and the next step promises under 0.03 eV, or once they are under 0.35 eV/Å and two steps have gained under 0.03 eV.", "check_against_measurements": {"summary": "This method failed its comparison with measurements on such contacts. Against published hole barriers of 38 contacts on bare or terminated diamond, it was 0.62 eV off (root mean square), and 0.31 eV too high on average. The difference between two contacts or terminations was 0.66 eV off, which ties with the 0.67 eV of predicting none. Compounds and interface energies are unchecked. That comparison came before terminated faces were made to keep their order, and a rerun of most of those cases was no better. The calculated gap is 5.30 eV, against a measured 5.47 (as quoted by Baumann and Nemanich, Journal of Applied Physics 83, 2072, 1998). So these values are this method's, and aren't known to be a real contact's.", "properties": {}}, "notes": ["every interface is clean and at 0 K; the search lets the outer 3 to 4 Å of each crystal mix, which for a reactive metal can take up most or all of the contact, as that may be only 11 Å thick", "the search is short and can miss the lowest arrangement, and the barriers have no image lowering or band bending", "the k-mesh is shifted to leave out the zone's centre, so states at a band's very edge aren't sampled; a negative barrier means that the Fermi level lies in the band, and its size is rough", "VASP supplied the band edges' small steps from the k-mesh to the true extrema, and the spin–orbit shift", "each face has one terminating atom for each of its outer atoms, and the search favoured arrangements that keep that layer on it under the contact"], "electron_barrier_eV": 1.66, "hole_barrier_eV": 3.64, "hse06_band_gap_eV": 5.3, "interface_energy_J_per_m2": 6.83, "interface_energy_with_no_reservoir_J_per_m2": 7.01, "values_are": "means over the cells", "cells_without_a_result": 0, "barrier_standard_error_eV": 0.12, "barrier_standard_error_is": "from the 0.17 eV by which such a contact's cells usually scatter", "chemical_potentials_against_the_elements_eV": {"C": 0.0, "Pd": -0.57, "Sn": -0.57}, "cells": [{"contact_face": "(111)", "contact_strains_percent": [4.5, -2.6], "area_angstrom2": 53.8, "formula": "C192N24Pd18Sn20", "electron_barrier_eV": 1.67, "hole_barrier_eV": 3.63, "interface_energy_J_per_m2": 6.83, "k_mesh": [4, 4, 1], "largest_force_eV_per_angstrom": 0.279, "relaxation_settled": true, "thickest_mixed_layer_angstrom": 0.0, "contact_atoms": 38, "contact_atoms_over_3.6_angstrom_from_the_semiconductors": 38, "structure_from_the_learned_potential": {"lattice_angstrom": [[2.518, 7.121, 0.0], [-7.553, 0.0, 0.0], [2.963, 3.061, 39.101]], "species": ["Pd", "Sn", "Pd", "Pd", "Sn", "Pd", "Sn", "Pd", "Sn", "Sn", "N", "N", "N", "N", "N", "N", "N", "N", "N", "N", "N", "N", "C", "C", "C", "C", "C", "C", "C", "C", "C", "C", "C", "C", "C", "C", "C", "C", "C", "C", "C", "C", "C", "C", "C", "C", "C", "C", "C", "C", "C", "C", "C", "C", "C", "C", "C", "C", "C", "C", "C", "C", "C", "C", "C", "C", "C", "C", "C", "C", "C", "C", "C", "C", "C", "C", "C", "C", "C", "C", "C", "C", "C", "C", "C", "C", "C", "C", "C", "C", "C", "C", "C", "C", "C", "C", "C", "C", "C", "C", "C", "C", "C", "C", "C", "C", "C", "C", "C", "C", "C", "C", "C", "C", "C", "C", "C", "C", "C", "C", "C", "C", "C", "C", "C", "C", "C", "C", "C", "C", "C", "C", "C", "C", "C", "C", "C", "C", "C", "C", "C", "C", "C", "C", "C", "C", "C", "C", "C", "C", "C", "C", "C", "C", "C", "C", "C", "C", "C", "C", "C", "C", "C", "C", "C", "C", "C", "C", "C", "C", "C", "C", "C", "C", "C", "C", "C", "C", "C", "C", "C", "C", "C", "C", "C", "C", "C", "C", "C", "C", "C", "C", "C", "C", "C", "C", "C", "C", "C", "C", "C", "C", "C", "C", "C", "C", "C", "C", "C", "C", "C", "C", "C", "C", "N", "N", "N", "N", "N", "N", "N", "N", "N", "N", "N", "N", "Sn", "Sn", "Pd", "Sn", "Pd", "Sn", "Pd", "Pd", "Sn", "Pd", "Sn", "Sn", "Pd", "Sn", "Pd", "Pd", "Sn", "Pd", "Sn", "Sn", "Pd", "Sn", "Pd", "Pd", "Sn", "Pd", "Sn", "Sn"], "cartesian_positions_angstrom": [[-0.239, 5.308, -16.421], [-2.559, 3.746, -16.189], [-3.389, 1.057, -15.152], [-6.445, 0.747, -14.931], [-4.851, 5.376, -14.133], [0.418, 3.734, -14.036], [-1.151, 5.907, -13.751], [-2.643, 3.684, -13.593], [-1.104, 1.492, -13.581], [-4.964, 2.33, -13.241], [1.241, 4.453, -10.649], [-5.04, 7.106, -10.665], [-0.002, 7.106, -10.661], [-0.02, 3.544, -10.668], [-2.521, 3.54, -10.665], [-3.78, 4.469, -10.661], [-2.529, 7.107, -10.655], [-1.266, 4.466, -10.647], [-6.301, 0.905, -10.656], [-1.258, 0.901, -10.666], [-3.788, 0.891, -10.644], [-5.043, 3.567, -10.622], [-5.043, 6.24, -9.453], [-0.008, 6.231, -9.458], [1.253, 5.333, -9.453], [-3.785, 5.335, -9.453], [-2.524, 6.238, -9.451], [-0.004, 2.681, -9.459], [-2.523, 2.673, -9.455], [-1.265, 1.78, -9.463], [-1.271, 5.332, -9.449], [-3.784, 1.776, -9.451], [-6.299, 1.773, -9.447], [-5.041, 2.676, -9.438], [-0.004, 7.116, -8.185], [-1.262, 0.895, -8.185], [-3.785, 0.891, -8.178], [-2.526, 3.552, -8.185], [-5.038, 7.118, -8.179], [-6.297, 0.887, -8.177], [-2.525, 7.114, -8.178], [-0.01, 3.556, -8.181], [-1.27, 4.454, -8.182], [1.253, 4.452, -8.185], [-3.782, 4.455, -8.183], [-5.04, 3.56, -8.179], [-3.783, 1.784, -6.917], [-5.04, 2.671, -6.922], [-6.296, 1.782, -6.915], [-1.269, 1.785, -6.92], [-0.002, 6.225, -6.915], [-2.526, 2.668, -6.921], [-2.52, 6.229, -6.92], [-1.264, 5.34, -6.919], [-5.038, 6.229, -6.92], [-3.777, 5.344, -6.922], [1.258, 5.34, -6.926], [-0.008, 2.664, -6.919], [-0.002, 0.004, -5.662], [-3.779, 0.889, -5.66], [-5.04, 0.002, -5.664], [-2.52, 0.004, -5.66], [-3.781, 4.448, -5.666], [-2.52, 3.556, -5.66], [-1.266, 4.447, -5.66], [-1.264, 0.894, -5.657], [-5.039, 3.565, -5.668], [-6.299, 0.889, -5.662], [1.255, 4.448, -5.666], [-0.005, 3.559, -5.655], [-2.52, 6.234, -4.4], [-3.773, 1.774, -4.399], [-0.006, 6.237, -4.399], [-1.259, 5.339, -4.4], [-5.041, 6.234, -4.404], [-5.033, 2.674, -4.405], [-3.781, 5.339, -4.404], [1.251, 5.34, -4.401], [-6.296, 1.779, -4.403], [-0.002, 2.673, -4.392], [-2.519, 2.671, -4.4], [-1.257, 1.783, -4.402], [-2.518, 0.0, -3.147], [-1.259, 4.451, -3.147], [-2.518, 3.561, -3.147], [-3.777, 0.89, -3.147], [-7.553, 0.0, -3.147], [1.259, 4.451, -3.147], [0.0, 3.561, -3.147], [-1.259, 0.89, -3.147], [-5.036, 0.0, -3.147], [-3.777, 4.451, -3.147], [-5.036, 3.561, -3.147], [-6.294, 0.89, -3.147], [-1.259, 1.78, -1.888], [0.0, 6.231, -1.888], [-1.259, 5.341, -1.888], [-2.518, 2.67, -1.888], [-6.294, 1.78, -1.888], [-5.036, 6.231, -1.888], [1.259, 5.341, -1.888], [0.0, 2.67, -1.888], [-3.777, 1.78, -1.888], [-2.518, 6.231, -1.888], [-3.777, 5.341, -1.888], [-5.036, 2.67, -1.888], [0.0, 3.561, -0.629], [-1.259, 0.89, -0.629], [-2.518, 0.0, -0.629], [-1.259, 4.451, -0.629], [-5.036, 3.561, -0.629], [-6.294, 0.89, -0.629], [0.0, 0.0, -0.629], [1.259, 4.451, -0.629], [-2.518, 3.561, -0.629], [-3.777, 0.89, -0.629], [-5.036, 0.0, -0.629], [-3.777, 4.451, -0.629], [1.259, 5.341, 0.629], [0.0, 2.67, 0.629], [-1.259, 1.78, 0.629], [0.0, 6.231, 0.629], [-3.777, 5.341, 0.629], [-5.036, 2.67, 0.629], [-6.294, 1.78, 0.629], [-5.036, 6.231, 0.629], [-1.259, 5.341, 0.629], [-2.518, 2.67, 0.629], [-3.777, 1.78, 0.629], [-2.518, 6.231, 0.629], [-7.553, 0.0, 1.888], [1.259, 4.451, 1.888], [0.0, 3.561, 1.888], [-1.259, 0.89, 1.888], [-5.036, 0.0, 1.888], [-3.777, 4.451, 1.888], [-5.036, 3.561, 1.888], [-6.294, 0.89, 1.888], [-2.518, 0.0, 1.888], [-1.259, 4.451, 1.888], [-2.518, 3.561, 1.888], [-3.777, 0.89, 1.888], [-6.294, 1.78, 3.147], [-5.036, 6.231, 3.147], [1.259, 5.341, 3.147], [0.0, 2.67, 3.147], [-3.777, 1.78, 3.147], [-2.518, 6.231, 3.147], [-3.777, 5.341, 3.147], [-5.036, 2.67, 3.147], [-1.259, 1.78, 3.147], [0.0, 6.231, 3.147], [-1.259, 5.341, 3.147], [-2.518, 2.67, 3.147], [-2.521, -0.002, 4.405], [-3.78, 0.896, 4.399], [-6.296, 0.896, 4.402], [-5.039, 3.56, 4.406], [-5.04, 0.0, 4.402], [0.0, 3.561, 4.404], [-2.526, 3.558, 4.405], [1.257, 4.454, 4.4], [-1.265, 4.448, 4.406], [0.001, 0.0, 4.402], [-3.783, 4.452, 4.398], [-1.262, 0.895, 4.409], [1.257, 5.342, 5.662], [-0.004, 6.228, 5.665], [-5.042, 2.669, 5.664], [-6.299, 1.784, 5.661], [-2.526, 2.67, 5.668], [-1.266, 1.787, 5.665], [-0.006, 2.668, 5.664], [-2.518, 6.235, 5.663], [-1.264, 5.342, 5.663], [-5.034, 6.227, 5.663], [-3.786, 1.778, 5.666], [-3.772, 5.338, 5.664], [1.254, 4.453, 6.922], [-1.268, 0.885, 6.915], [-5.047, 3.562, 6.919], [2.511, 7.121, 6.922], [-0.011, 7.119, 6.924], [-1.266, 4.453, 6.921], [-3.782, 0.885, 6.919], [-2.519, 3.565, 6.923], [-6.294, 0.885, 6.916], [-0.007, 3.57, 6.919], [-5.034, -0.002, 6.922], [-3.784, 4.44, 6.922], [-3.776, 1.78, 8.175], [1.248, 5.339, 8.184], [-2.518, 2.677, 8.178], [-5.044, 6.236, 8.192], [-5.04, 2.673, 8.182], [-2.526, 6.233, 8.177], [-0.006, 6.235, 8.184], [-3.782, 5.336, 8.184], [-1.266, 5.342, 8.181], [-1.264, 1.778, 8.18], [-6.3, 1.774, 8.182], [-0.004, 2.674, 8.181], [-3.781, 0.896, 9.449], [1.255, 4.458, 9.45], [-2.524, 7.117, 9.443], [-2.515, 0.001, 9.446], [-2.52, 3.56, 9.448], [-1.259, 0.899, 9.452], [-7.556, 0.002, 9.468], [-3.781, 4.456, 9.454], [-6.298, 0.897, 9.455], [-5.038, 3.558, 9.45], [0.001, 3.556, 9.453], [-1.255, 4.458, 9.452], [-2.514, 6.238, 10.638], [-1.259, 1.772, 10.658], [-3.781, 1.777, 10.653], [-1.261, 5.331, 10.654], [-6.285, 1.768, 10.661], [1.249, 5.332, 10.648], [-5.04, 2.693, 10.654], [-0.007, 6.244, 10.645], [0.006, 2.687, 10.658], [-3.763, 5.315, 10.666], [-2.512, 2.691, 10.659], [-5.029, 6.232, 10.667], [-5.107, 0.379, 13.25], [-1.411, 1.23, 13.591], [-4.91, 6.156, 13.583], [1.167, 3.924, 13.763], [-0.406, 6.101, 14.033], [-2.703, 4.458, 14.138], [-3.628, 1.962, 14.935], [-6.682, 1.653, 15.165], [-4.999, 6.085, 16.183], [0.235, 4.525, 16.42], [-1.201, 6.784, 16.502], [-1.358, 2.243, 16.696], [-2.865, 4.452, 16.884], [-5.152, 2.893, 17.022], [-5.932, 0.298, 17.91], [-1.464, -0.007, 18.232], [0.296, 4.499, 19.1], [-1.988, 2.91, 19.362], [-3.434, 5.153, 19.481], [-3.68, 0.617, 19.62], [-5.129, 2.859, 19.742], [0.143, 1.269, 20.0], [-5.647, 5.773, 20.871], [-1.182, 5.47, 21.189], [-1.958, 2.879, 22.083], [-4.245, 1.318, 22.217], [-5.754, 3.527, 22.414], [-3.394, 6.106, 22.599]]}, "structure_relaxed_in_r2scan": {"lattice_angstrom": [[2.518, 7.121, 0.0], [-7.553, 0.0, 0.0], [3.006, 2.965, 40.548]], "species": ["Pd", "Sn", "Pd", "Pd", "Sn", "Pd", "Sn", "Pd", "Sn", "Sn", "N", "N", "N", "N", "N", "N", "N", "N", "N", "N", "N", "N", "C", "C", "C", "C", "C", "C", "C", "C", "C", "C", "C", "C", "C", "C", "C", "C", "C", "C", "C", "C", "C", "C", "C", "C", "C", "C", "C", "C", "C", "C", "C", "C", "C", "C", "C", "C", "C", "C", "C", "C", "C", "C", "C", "C", "C", "C", "C", "C", "C", "C", "C", "C", "C", "C", "C", "C", "C", "C", "C", "C", "C", "C", "C", "C", "C", "C", "C", "C", "C", "C", "C", "C", "C", "C", "C", "C", "C", "C", "C", "C", "C", "C", "C", "C", "C", "C", "C", "C", "C", "C", "C", "C", "C", "C", "C", "C", "C", "C", "C", "C", "C", "C", "C", "C", "C", "C", "C", "C", "C", "C", "C", "C", "C", "C", "C", "C", "C", "C", "C", "C", "C", "C", "C", "C", "C", "C", "C", "C", "C", "C", "C", "C", "C", "C", "C", "C", "C", "C", "C", "C", "C", "C", "C", "C", "C", "C", "C", "C", "C", "C", "C", "C", "C", "C", "C", "C", "C", "C", "C", "C", "C", "C", "C", "C", "C", "C", "C", "C", "C", "C", "C", "C", "C", "C", "C", "C", "C", "C", "C", "C", "C", "C", "C", "C", "C", "C", "C", "C", "C", "C", "C", "C", "N", "N", "N", "N", "N", "N", "N", "N", "N", "N", "N", "N", "Sn", "Sn", "Pd", "Sn", "Pd", "Sn", "Pd", "Pd", "Sn", "Pd", "Sn", "Sn", "Pd", "Sn", "Pd", "Pd", "Sn", "Pd", "Sn", "Sn", "Pd", "Sn", "Pd", "Pd", "Sn", "Pd", "Sn", "Sn"], "cartesian_positions_angstrom": [[-0.324, 5.307, -17.118], [-2.638, 3.721, -16.976], [-3.454, 1.013, -15.951], [-6.507, 0.801, -15.767], [-4.919, 5.394, -14.732], [0.39, 3.644, -14.746], [-1.114, 5.845, -14.46], [-2.635, 3.625, -14.401], [-1.172, 1.374, -14.276], [-4.951, 2.253, -14.052], [1.254, 4.456, -10.669], [-5.031, 7.112, -10.668], [0.002, 7.118, -10.665], [-0.004, 3.555, -10.669], [-2.512, 3.552, -10.672], [-3.773, 4.452, -10.665], [-2.522, 7.115, -10.665], [-1.258, 4.46, -10.669], [-6.295, 0.9, -10.669], [-1.254, 0.891, -10.663], [-3.779, 0.892, -10.664], [-5.037, 3.559, -10.661], [-5.035, 6.241, -9.463], [0.002, 6.24, -9.464], [1.26, 5.331, -9.466], [-3.776, 5.331, -9.466], [-2.516, 6.239, -9.463], [0.002, 2.68, -9.467], [-2.517, 2.68, -9.466], [-1.258, 1.772, -9.465], [-1.256, 5.33, -9.464], [-3.774, 1.769, -9.462], [-6.292, 1.771, -9.464], [-5.033, 2.679, -9.463], [0.003, 7.118, -8.184], [-1.257, 0.894, -8.183], [-3.775, 0.891, -8.182], [-2.516, 3.556, -8.184], [-5.033, 7.12, -8.182], [-6.292, 0.895, -8.181], [-2.518, 7.118, -8.181], [0.002, 3.557, -8.185], [-1.258, 4.453, -8.182], [1.26, 4.455, -8.184], [-3.774, 4.454, -8.183], [-5.034, 3.559, -8.183], [-3.775, 1.78, -6.922], [-5.032, 2.672, -6.923], [-6.292, 1.783, -6.92], [-1.256, 1.78, -6.922], [0.001, 6.231, -6.923], [-2.516, 2.67, -6.921], [-2.517, 6.229, -6.921], [-1.257, 5.342, -6.921], [-5.036, 6.23, -6.922], [-3.777, 5.342, -6.922], [1.259, 5.341, -6.922], [0.002, 2.671, -6.924], [0.001, 0.001, -5.665], [-3.775, 0.89, -5.664], [-5.034, 0.0, -5.664], [-2.517, -0.0, -5.664], [-3.776, 4.451, -5.664], [-2.517, 3.561, -5.664], [-1.258, 4.45, -5.664], [-1.258, 0.89, -5.664], [-5.035, 3.562, -5.665], [-6.293, 0.89, -5.663], [1.258, 4.451, -5.664], [0.0, 3.56, -5.665], [-2.517, 6.23, -4.406], [-3.778, 1.781, -4.405], [0.001, 6.23, -4.406], [-1.258, 5.341, -4.406], [-5.035, 6.232, -4.407], [-5.036, 2.672, -4.407], [-3.777, 5.342, -4.406], [1.26, 5.341, -4.406], [-6.294, 1.781, -4.405], [0.0, 2.67, -4.406], [-2.518, 2.67, -4.406], [-1.259, 1.781, -4.405], [-2.518, 0.0, -3.147], [-1.259, 4.451, -3.147], [-2.518, 3.561, -3.147], [-3.777, 0.89, -3.147], [-7.553, 0.0, -3.147], [1.259, 4.451, -3.147], [0.0, 3.561, -3.147], [-1.259, 0.89, -3.147], [-5.036, 0.0, -3.147], [-3.777, 4.451, -3.147], [-5.036, 3.561, -3.147], [-6.294, 0.89, -3.147], [-1.259, 1.78, -1.888], [0.0, 6.231, -1.888], [-1.259, 5.341, -1.888], [-2.518, 2.67, -1.888], [-6.294, 1.78, -1.888], [-5.036, 6.231, -1.888], [1.259, 5.341, -1.888], [0.0, 2.67, -1.888], [-3.777, 1.78, -1.888], [-2.518, 6.231, -1.888], [-3.777, 5.341, -1.888], [-5.036, 2.67, -1.888], [0.0, 3.561, -0.629], [-1.259, 0.89, -0.629], [-2.518, 0.0, -0.629], [-1.259, 4.451, -0.629], [-5.036, 3.561, -0.629], [-6.294, 0.89, -0.629], [0.0, 0.0, -0.629], [1.259, 4.451, -0.629], [-2.518, 3.561, -0.629], [-3.777, 0.89, -0.629], [-5.036, 0.0, -0.629], [-3.777, 4.451, -0.629], [1.259, 5.341, 0.629], [0.0, 2.67, 0.629], [-1.259, 1.78, 0.629], [0.0, 6.231, 0.629], [-3.777, 5.341, 0.629], [-5.036, 2.67, 0.629], [-6.294, 1.78, 0.629], [-5.036, 6.231, 0.629], [-1.259, 5.341, 0.629], [-2.518, 2.67, 0.629], [-3.777, 1.78, 0.629], [-2.518, 6.231, 0.629], [-7.553, 0.0, 1.888], [1.259, 4.451, 1.888], [0.0, 3.561, 1.888], [-1.259, 0.89, 1.888], [-5.036, 0.0, 1.888], [-3.777, 4.451, 1.888], [-5.036, 3.561, 1.888], [-6.294, 0.89, 1.888], [-2.518, 0.0, 1.888], [-1.259, 4.451, 1.888], [-2.518, 3.561, 1.888], [-3.777, 0.89, 1.888], [-6.294, 1.78, 3.147], [-5.036, 6.231, 3.147], [1.259, 5.341, 3.147], [0.0, 2.67, 3.147], [-3.777, 1.78, 3.147], [-2.518, 6.231, 3.147], [-3.777, 5.341, 3.147], [-5.036, 2.67, 3.147], [-1.259, 1.78, 3.147], [0.0, 6.231, 3.147], [-1.259, 5.341, 3.147], [-2.518, 2.67, 3.147], [-2.519, 0.002, 4.404], [-3.778, 0.89, 4.405], [-6.294, 0.889, 4.406], [-5.038, 3.56, 4.407], [-5.036, -0.002, 4.407], [-0.002, 3.562, 4.405], [-2.52, 3.561, 4.405], [1.257, 4.451, 4.406], [-1.261, 4.45, 4.405], [-0.0, -0.0, 4.406], [-3.78, 4.45, 4.405], [-1.259, 0.891, 4.407], [1.258, 5.341, 5.664], [0.0, 6.232, 5.662], [-5.037, 2.669, 5.665], [-6.296, 1.779, 5.665], [-2.519, 2.67, 5.664], [-1.259, 1.781, 5.665], [-0.001, 2.671, 5.664], [-2.519, 6.23, 5.666], [-1.259, 5.342, 5.663], [-5.037, 6.23, 5.664], [-3.778, 1.78, 5.665], [-3.778, 5.34, 5.664], [1.26, 4.451, 6.923], [-1.26, 0.887, 6.921], [-5.037, 3.559, 6.923], [2.517, 7.12, 6.923], [-0.001, 7.119, 6.924], [-1.262, 4.452, 6.922], [-3.776, 0.89, 6.924], [-2.52, 3.56, 6.923], [-6.295, 0.888, 6.923], [-0.001, 3.564, 6.92], [-5.035, -0.0, 6.924], [-3.779, 4.449, 6.922], [-3.78, 1.779, 8.183], [1.259, 5.339, 8.184], [-2.521, 2.675, 8.185], [-5.035, 6.235, 8.185], [-5.039, 2.674, 8.186], [-2.518, 6.234, 8.184], [-0.0, 6.235, 8.187], [-3.777, 5.336, 8.183], [-1.258, 5.338, 8.183], [-1.261, 1.779, 8.179], [-6.297, 1.777, 8.183], [-0.002, 2.675, 8.18], [-3.777, 0.902, 9.465], [1.258, 4.463, 9.466], [-2.518, 7.112, 9.465], [-2.517, -0.006, 9.466], [-2.517, 3.553, 9.466], [-1.258, 0.903, 9.461], [-7.553, -0.009, 9.468], [-3.776, 4.462, 9.468], [-6.294, 0.901, 9.466], [-5.036, 3.554, 9.467], [0.0, 3.551, 9.463], [-1.257, 4.462, 9.466], [-2.52, 6.236, 10.667], [-1.256, 1.778, 10.664], [-3.776, 1.776, 10.67], [-1.261, 5.336, 10.669], [-6.289, 1.778, 10.667], [1.262, 5.34, 10.667], [-5.032, 2.682, 10.672], [-0.0, 6.235, 10.665], [0.003, 2.677, 10.666], [-3.772, 5.327, 10.677], [-2.515, 2.676, 10.668], [-5.028, 6.236, 10.67], [-5.14, 0.44, 14.032], [-1.373, 1.326, 14.25], [-4.942, 6.2, 14.355], [1.096, 3.98, 14.414], [-0.408, 6.179, 14.706], [-2.659, 4.421, 14.677], [-3.59, 1.907, 15.736], [-6.645, 1.698, 15.907], [-4.95, 6.095, 16.932], [0.292, 4.514, 17.075], [-1.158, 6.754, 17.228], [-1.323, 2.247, 17.382], [-2.771, 4.496, 17.48], [-5.087, 2.926, 17.736], [-5.895, 0.262, 18.689], [-1.455, -0.004, 18.947], [0.304, 4.458, 19.757], [-1.937, 2.842, 20.051], [-3.427, 5.057, 20.124], [-3.665, 0.611, 20.376], [-5.148, 2.828, 20.462], [0.165, 1.211, 20.752], [-5.63, 5.676, 21.564], [-1.202, 5.405, 21.805], [-2.006, 2.745, 22.778], [-4.32, 1.175, 23.012], [-5.766, 3.424, 23.136], [-3.41, 6.036, 23.285]]}}, {"contact_face": "(111)", "contact_strains_percent": [4.5, -2.6], "area_angstrom2": 53.8, "formula": "C180N24Pd18Sn20", "electron_barrier_eV": 1.65, "hole_barrier_eV": 3.65, "interface_energy_J_per_m2": 6.84, "k_mesh": [4, 4, 1], "largest_force_eV_per_angstrom": 0.229, "relaxation_settled": true, "thickest_mixed_layer_angstrom": 0.0, "contact_atoms": 38, "contact_atoms_over_3.6_angstrom_from_the_semiconductors": 38, "structure_from_the_learned_potential": {"lattice_angstrom": [[-2.518, 7.121, 0.0], [-7.553, 0.0, 0.0], [-1.173, -1.419, 37.936]], "species": ["Pd", "Sn", "Pd", "Pd", "Sn", "Pd", "Sn", "Pd", "Sn", "Sn", "N", "N", "N", "N", "N", "N", "N", "N", "N", "N", "N", "N", "C", "C", "C", "C", "C", "C", "C", "C", "C", "C", "C", "C", "C", "C", "C", "C", "C", "C", "C", "C", "C", "C", "C", "C", "C", "C", "C", "C", "C", "C", "C", "C", "C", "C", "C", "C", "C", "C", "C", "C", "C", "C", "C", "C", "C", "C", "C", "C", "C", "C", "C", "C", "C", "C", "C", "C", "C", "C", "C", "C", "C", "C", "C", "C", "C", "C", "C", "C", "C", "C", "C", "C", "C", "C", "C", "C", "C", "C", "C", "C", "C", "C", "C", "C", "C", "C", "C", "C", "C", "C", "C", "C", "C", "C", "C", "C", "C", "C", "C", "C", "C", "C", "C", "C", "C", "C", "C", "C", "C", "C", "C", "C", "C", "C", "C", "C", "C", "C", "C", "C", "C", "C", "C", "C", "C", "C", "C", "C", "C", "C", "C", "C", "C", "C", "C", "C", "C", "C", "C", "C", "C", "C", "C", "C", "C", "C", "C", "C", "C", "C", "C", "C", "C", "C", "C", "C", "C", "C", "C", "C", "C", "C", "C", "C", "C", "C", "C", "C", "C", "C", "C", "C", "C", "C", "C", "C", "C", "C", "C", "C", "N", "N", "N", "N", "N", "N", "N", "N", "N", "N", "N", "N", "Sn", "Sn", "Pd", "Sn", "Pd", "Sn", "Pd", "Pd", "Sn", "Pd", "Sn", "Sn", "Pd", "Sn", "Pd", "Pd", "Sn", "Pd", "Sn", "Sn", "Pd", "Sn", "Pd", "Pd", "Sn", "Pd", "Sn", "Sn"], "cartesian_positions_angstrom": [[-5.946, 6.42, -16.481], [-5.674, 0.958, -16.227], [-0.942, 0.838, -15.221], [-2.243, 3.648, -14.992], [-4.897, 3.666, -14.145], [-7.215, 5.26, -14.098], [-3.169, 0.317, -13.817], [-5.755, 1.048, -13.626], [-2.271, 5.969, -13.59], [-7.834, 2.741, -13.324], [-5.035, 3.547, -10.677], [-3.779, 4.474, -10.665], [-6.287, 0.9, -10.661], [-2.519, 3.557, -10.662], [-7.546, 7.11, -10.658], [-10.07, 7.122, -10.639], [-6.291, 4.475, -10.673], [-2.522, -0.014, -10.672], [-3.778, 0.912, -10.667], [-1.261, 0.906, -10.65], [-8.816, 4.472, -10.648], [-7.551, 3.571, -10.64], [-5.035, 2.684, -9.464], [-3.77, 5.342, -9.457], [-6.294, 1.784, -9.459], [-5.032, 6.24, -9.462], [-7.558, 6.243, -9.453], [-3.777, 1.779, -9.459], [-8.815, 5.344, -9.451], [-2.516, 6.241, -9.448], [-6.294, 5.343, -9.459], [-1.262, 1.783, -9.454], [-2.52, 2.681, -9.456], [-7.56, 2.678, -9.453], [-0.006, 0.007, -8.19], [-3.781, 0.9, -8.187], [-3.776, 4.458, -8.186], [-2.519, -0.001, -8.188], [-8.811, 4.464, -8.183], [-6.295, 0.899, -8.192], [-2.516, 3.564, -8.189], [-5.038, 3.561, -8.189], [-5.036, 0.004, -8.184], [-7.549, 3.563, -8.182], [-1.265, 0.898, -8.186], [-6.295, 4.458, -8.189], [-8.807, 5.346, -6.922], [-5.034, 6.23, -6.927], [-2.516, 6.234, -6.927], [-7.555, 2.67, -6.929], [-3.779, 5.342, -6.926], [-7.553, 6.238, -6.929], [-5.035, 2.674, -6.931], [-6.295, 1.784, -6.928], [-1.26, 1.781, -6.922], [-3.777, 1.788, -6.925], [-6.298, 5.344, -6.926], [-2.517, 2.676, -6.919], [-8.816, 4.457, -5.668], [-6.294, 0.897, -5.673], [-7.554, 3.562, -5.672], [-2.515, 3.565, -5.67], [-1.26, 0.89, -5.666], [-3.769, 4.452, -5.67], [-6.293, 4.452, -5.673], [-7.551, 0.007, -5.67], [-7.559, 7.123, -5.667], [-2.52, 0.004, -5.673], [-3.777, 0.895, -5.67], [-5.035, 3.565, -5.672], [-7.549, 2.67, -4.413], [-2.519, 6.232, -4.419], [-1.255, 1.786, -4.413], [-2.516, 2.673, -4.416], [-6.292, 1.782, -4.413], [-8.816, 5.344, -4.408], [-7.554, 6.227, -4.41], [-5.033, 6.23, -4.415], [-3.775, 5.34, -4.407], [-5.037, 2.674, -4.413], [-6.293, 5.34, -4.411], [-3.78, 1.789, -4.409], [-7.553, 3.561, -3.147], [-1.259, 0.89, -3.147], [-5.036, 0.0, -3.147], [-8.812, 4.451, -3.147], [-5.036, 3.561, -3.147], [-6.294, 0.89, -3.147], [-2.518, 0.0, -3.147], [-6.294, 4.451, -3.147], [-2.518, 3.561, -3.147], [-3.777, 0.89, -3.147], [0.0, 0.0, -3.147], [-3.777, 4.451, -3.147], [-6.294, 5.341, -1.888], [-7.553, 2.67, -1.888], [-3.777, 1.78, -1.888], [-7.553, 6.231, -1.888], [-3.777, 5.341, -1.888], [-5.036, 2.67, -1.888], [-1.259, 1.78, -1.888], [-5.036, 6.231, -1.888], [-8.812, 5.341, -1.888], [-2.518, 2.67, -1.888], [-6.294, 1.78, -1.888], [-2.518, 6.231, -1.888], [-2.518, 0.0, -0.629], [-6.294, 4.451, -0.629], [-2.518, 3.561, -0.629], [-3.777, 0.89, -0.629], [-7.553, 0.0, -0.629], [-3.777, 4.451, -0.629], [-7.553, 3.561, -0.629], [-1.259, 0.89, -0.629], [-5.036, 0.0, -0.629], [-8.812, 4.451, -0.629], [-5.036, 3.561, -0.629], [-6.294, 0.89, -0.629], [-1.259, 1.78, 0.629], [-5.036, 6.231, 0.629], [-8.812, 5.341, 0.629], [-2.518, 2.67, 0.629], [-6.294, 1.78, 0.629], [-2.518, 6.231, 0.629], [-6.294, 5.341, 0.629], [-7.553, 2.67, 0.629], [-3.777, 1.78, 0.629], [-7.553, 6.231, 0.629], [-3.777, 5.341, 0.629], [-5.036, 2.67, 0.629], [-7.553, 3.561, 1.888], [-1.259, 0.89, 1.888], [-5.036, 0.0, 1.888], [-8.812, 4.451, 1.888], [-5.036, 3.561, 1.888], [-6.294, 0.89, 1.888], [-2.518, 0.0, 1.888], [-6.294, 4.451, 1.888], [-2.518, 3.561, 1.888], [-3.777, 0.89, 1.888], [0.0, 0.0, 1.888], [-3.777, 4.451, 1.888], [-6.294, 5.341, 3.147], [-7.553, 2.67, 3.147], [-3.777, 1.78, 3.147], [-7.553, 6.231, 3.147], [-3.777, 5.341, 3.147], [-5.036, 2.67, 3.147], [-1.259, 1.78, 3.147], [-5.036, 6.231, 3.147], [-8.812, 5.341, 3.147], [-2.518, 2.67, 3.147], [-6.294, 1.78, 3.147], [-2.518, 6.231, 3.147], [-6.299, 4.446, 4.407], [-5.032, 0.002, 4.408], [-8.812, 4.447, 4.411], [-1.262, 0.888, 4.412], [-2.518, 3.567, 4.412], [-6.295, 0.888, 4.41], [-7.557, 3.565, 4.408], [-2.521, -0.004, 4.408], [-7.556, 0.002, 4.412], [-5.037, 3.568, 4.405], [-3.775, 0.888, 4.411], [-3.779, 4.449, 4.408], [-6.295, 5.343, 5.668], [-5.036, 2.672, 5.661], [-8.813, 5.344, 5.665], [-6.296, 1.783, 5.663], [-3.774, 1.777, 5.669], [-7.552, 2.671, 5.661], [-5.035, 6.229, 5.67], [-1.261, 1.787, 5.665], [-7.554, 6.228, 5.667], [-2.523, 6.228, 5.665], [-2.52, 2.668, 5.666], [-3.779, 5.338, 5.668], [-6.293, 4.46, 6.928], [-5.039, 3.557, 6.93], [-7.551, 3.557, 6.928], [-7.554, 7.116, 6.927], [-6.294, 0.9, 6.925], [-3.775, 0.889, 6.932], [-5.037, 7.113, 6.928], [-8.811, 4.455, 6.929], [-1.258, 0.897, 6.926], [-3.781, 4.454, 6.93], [-2.513, 7.115, 6.928], [-2.522, 3.552, 6.927], [-7.555, 2.671, 8.194], [-3.778, 5.341, 8.198], [-6.296, 1.778, 8.199], [-8.814, 5.337, 8.204], [-7.556, 6.239, 8.2], [-3.776, 1.772, 8.203], [-1.259, 1.777, 8.197], [-5.036, 2.677, 8.198], [-6.293, 5.34, 8.201], [-2.517, 6.241, 8.2], [-5.036, 6.243, 8.199], [-2.519, 2.675, 8.199], [-7.54, 3.555, 9.381], [-3.784, 4.469, 9.402], [-6.308, 0.911, 9.401], [-7.558, 7.135, 9.392], [-8.816, 4.446, 9.4], [-2.532, 3.541, 9.407], [-5.039, 3.544, 9.41], [-2.526, 7.124, 9.395], [-6.29, 4.467, 9.4], [-3.765, 0.905, 9.418], [-1.26, 0.913, 9.404], [-5.03, 7.109, 9.413], [-7.18, 2.624, 12.088], [-7.656, 6.538, 12.345], [-1.678, 4.361, 12.385], [-4.265, 5.045, 12.534], [-0.211, 0.095, 12.813], [-2.539, 1.706, 12.91], [-5.2, 1.728, 13.748], [-6.489, 4.531, 13.952], [-1.766, 4.412, 14.98], [-4.02, 6.07, 15.206], [-7.404, 1.048, 15.294], [-6.699, 6.817, 15.481], [-2.598, 1.853, 15.659], [-4.829, 3.485, 15.817], [-7.54, 3.349, 16.697], [-8.857, 6.165, 17.025], [-4.022, 6.005, 17.89], [-3.765, 0.505, 18.146], [-2.131, 2.612, 18.263], [-6.488, 1.337, 18.422], [-4.861, 3.449, 18.537], [-7.115, 5.069, 18.78], [-2.286, 4.906, 19.657], [-1.08, 0.591, 19.985], [-3.789, 0.471, 20.867], [-6.025, 2.104, 21.028], [-4.434, 4.252, 21.208], [-1.219, 2.898, 21.371]]}, "structure_relaxed_in_r2scan": {"lattice_angstrom": [[-2.518, 7.121, 0.0], [-7.553, 0.0, 0.0], [-1.224, -1.372, 39.257]], "species": ["Pd", "Sn", "Pd", "Pd", "Sn", "Pd", "Sn", "Pd", "Sn", "Sn", "N", "N", "N", "N", "N", "N", "N", "N", "N", "N", "N", "N", "C", "C", "C", "C", "C", "C", "C", "C", "C", "C", "C", "C", "C", "C", "C", "C", "C", "C", "C", "C", "C", "C", "C", "C", "C", "C", "C", "C", "C", "C", "C", "C", "C", "C", "C", "C", "C", "C", "C", "C", "C", "C", "C", "C", "C", "C", "C", "C", "C", "C", "C", "C", "C", "C", "C", "C", "C", "C", "C", "C", "C", "C", "C", "C", "C", "C", "C", "C", "C", "C", "C", "C", "C", "C", "C", "C", "C", "C", "C", "C", "C", "C", "C", "C", "C", "C", "C", "C", "C", "C", "C", "C", "C", "C", "C", "C", "C", "C", "C", "C", "C", "C", "C", "C", "C", "C", "C", "C", "C", "C", "C", "C", "C", "C", "C", "C", "C", "C", "C", "C", "C", "C", "C", "C", "C", "C", "C", "C", "C", "C", "C", "C", "C", "C", "C", "C", "C", "C", "C", "C", "C", "C", "C", "C", "C", "C", "C", "C", "C", "C", "C", "C", "C", "C", "C", "C", "C", "C", "C", "C", "C", "C", "C", "C", "C", "C", "C", "C", "C", "C", "C", "C", "C", "C", "C", "C", "C", "C", "C", "C", "N", "N", "N", "N", "N", "N", "N", "N", "N", "N", "N", "N", "Sn", "Sn", "Pd", "Sn", "Pd", "Sn", "Pd", "Pd", "Sn", "Pd", "Sn", "Sn", "Pd", "Sn", "Pd", "Pd", "Sn", "Pd", "Sn", "Sn", "Pd", "Sn", "Pd", "Pd", "Sn", "Pd", "Sn", "Sn"], "cartesian_positions_angstrom": [[-5.964, 6.381, -17.19], [-5.707, 0.911, -17.044], [-0.978, 0.79, -16.036], [-2.202, 3.6, -15.835], [-4.899, 3.628, -14.83], [-7.303, 5.16, -14.818], [-3.187, 0.174, -14.531], [-5.789, 0.888, -14.468], [-2.408, 5.887, -14.332], [-7.863, 2.604, -14.12], [-5.035, 3.558, -10.673], [-3.776, 4.466, -10.664], [-6.297, 0.899, -10.674], [-2.519, 3.558, -10.668], [-7.554, 7.122, -10.671], [-10.075, 7.116, -10.665], [-6.295, 4.461, -10.672], [-2.518, -0.002, -10.664], [-3.776, 0.904, -10.661], [-1.261, 0.904, -10.67], [-8.814, 4.46, -10.664], [-7.554, 3.56, -10.665], [-5.038, 2.682, -9.47], [-3.776, 5.338, -9.458], [-6.293, 1.77, -9.468], [-5.038, 6.242, -9.463], [-7.553, 6.244, -9.472], [-3.776, 1.778, -9.46], [-8.811, 5.334, -9.46], [-2.515, 6.245, -9.46], [-6.295, 5.332, -9.467], [-1.257, 1.772, -9.463], [-2.514, 2.684, -9.465], [-7.551, 2.681, -9.465], [0.003, 0.004, -8.181], [-3.778, 0.896, -8.182], [-3.777, 4.453, -8.179], [-2.519, -0.004, -8.181], [-8.808, 4.455, -8.181], [-6.29, 0.899, -8.185], [-2.514, 3.56, -8.186], [-5.038, 3.556, -8.187], [-5.036, -0.005, -8.186], [-7.55, 3.556, -8.181], [-1.262, 0.895, -8.18], [-6.294, 4.457, -8.187], [-8.811, 5.342, -6.922], [-5.034, 6.231, -6.921], [-2.516, 6.233, -6.922], [-7.552, 2.668, -6.92], [-3.775, 5.344, -6.921], [-7.552, 6.231, -6.923], [-5.036, 2.672, -6.924], [-6.293, 1.778, -6.919], [-1.26, 1.782, -6.919], [-3.777, 1.784, -6.92], [-6.294, 5.34, -6.923], [-2.518, 2.675, -6.924], [-8.813, 4.452, -5.664], [-6.293, 0.89, -5.66], [-7.554, 3.56, -5.662], [-2.517, 3.56, -5.664], [-1.259, 0.892, -5.662], [-3.775, 4.45, -5.664], [-6.295, 4.449, -5.666], [-7.554, 0.003, -5.666], [-7.552, 7.12, -5.664], [-2.517, 0.0, -5.665], [-3.775, 0.89, -5.665], [-5.037, 3.559, -5.664], [-7.553, 2.67, -4.403], [-2.519, 6.232, -4.409], [-1.26, 1.783, -4.404], [-2.519, 2.672, -4.407], [-6.294, 1.783, -4.406], [-8.813, 5.342, -4.405], [-7.553, 6.23, -4.404], [-5.036, 6.231, -4.406], [-3.777, 5.34, -4.405], [-5.033, 2.67, -4.404], [-6.295, 5.338, -4.408], [-3.776, 1.779, -4.405], [-7.553, 3.561, -3.147], [-1.259, 0.89, -3.147], [-5.036, 0.0, -3.147], [-8.812, 4.451, -3.147], [-5.036, 3.561, -3.147], [-6.294, 0.89, -3.147], [-2.518, 0.0, -3.147], [-6.294, 4.451, -3.147], [-2.518, 3.561, -3.147], [-3.777, 0.89, -3.147], [0.0, 0.0, -3.147], [-3.777, 4.451, -3.147], [-6.294, 5.341, -1.888], [-7.553, 2.67, -1.888], [-3.777, 1.78, -1.888], [-7.553, 6.231, -1.888], [-3.777, 5.341, -1.888], [-5.036, 2.67, -1.888], [-1.259, 1.78, -1.888], [-5.036, 6.231, -1.888], [-8.812, 5.341, -1.888], [-2.518, 2.67, -1.888], [-6.294, 1.78, -1.888], [-2.518, 6.231, -1.888], [-2.518, 0.0, -0.629], [-6.294, 4.451, -0.629], [-2.518, 3.561, -0.629], [-3.777, 0.89, -0.629], [-7.553, 0.0, -0.629], [-3.777, 4.451, -0.629], [-7.553, 3.561, -0.629], [-1.259, 0.89, -0.629], [-5.036, 0.0, -0.629], [-8.812, 4.451, -0.629], [-5.036, 3.561, -0.629], [-6.294, 0.89, -0.629], [-1.259, 1.78, 0.629], [-5.036, 6.231, 0.629], [-8.812, 5.341, 0.629], [-2.518, 2.67, 0.629], [-6.294, 1.78, 0.629], [-2.518, 6.231, 0.629], [-6.294, 5.341, 0.629], [-7.553, 2.67, 0.629], [-3.777, 1.78, 0.629], [-7.553, 6.231, 0.629], [-3.777, 5.341, 0.629], [-5.036, 2.67, 0.629], [-7.553, 3.561, 1.888], [-1.259, 0.89, 1.888], [-5.036, 0.0, 1.888], [-8.812, 4.451, 1.888], [-5.036, 3.561, 1.888], [-6.294, 0.89, 1.888], [-2.518, 0.0, 1.888], [-6.294, 4.451, 1.888], [-2.518, 3.561, 1.888], [-3.777, 0.89, 1.888], [0.0, 0.0, 1.888], [-3.777, 4.451, 1.888], [-6.294, 5.341, 3.147], [-7.553, 2.67, 3.147], [-3.777, 1.78, 3.147], [-7.553, 6.231, 3.147], [-3.777, 5.341, 3.147], [-5.036, 2.67, 3.147], [-1.259, 1.78, 3.147], [-5.036, 6.231, 3.147], [-8.812, 5.341, 3.147], [-2.518, 2.67, 3.147], [-6.294, 1.78, 3.147], [-2.518, 6.231, 3.147], [-6.292, 4.453, 4.404], [-5.034, -0.001, 4.407], [-8.811, 4.453, 4.407], [-1.26, 0.89, 4.407], [-2.518, 3.563, 4.408], [-6.297, 0.888, 4.407], [-7.552, 3.563, 4.409], [-2.518, -0.003, 4.407], [-7.555, -0.003, 4.404], [-5.035, 3.562, 4.406], [-3.775, 0.89, 4.406], [-3.778, 4.453, 4.406], [-6.291, 5.339, 5.664], [-5.037, 2.672, 5.663], [-8.814, 5.342, 5.668], [-6.294, 1.779, 5.665], [-3.778, 1.78, 5.666], [-7.553, 2.669, 5.665], [-5.035, 6.232, 5.668], [-1.259, 1.78, 5.664], [-7.55, 6.228, 5.666], [-2.522, 6.232, 5.664], [-2.517, 2.671, 5.668], [-3.779, 5.34, 5.667], [-6.295, 4.454, 6.925], [-5.036, 3.557, 6.927], [-7.554, 3.555, 6.927], [-7.552, 7.115, 6.927], [-6.293, 0.894, 6.926], [-3.777, 0.895, 6.929], [-5.035, 7.121, 6.926], [-8.81, 4.456, 6.931], [-1.257, 0.895, 6.925], [-3.78, 4.456, 6.928], [-2.517, 7.117, 6.925], [-2.519, 3.559, 6.93], [-7.555, 2.676, 8.206], [-3.777, 5.333, 8.208], [-6.292, 1.772, 8.206], [-8.813, 5.333, 8.212], [-7.552, 6.239, 8.208], [-3.778, 1.771, 8.211], [-1.262, 1.77, 8.204], [-5.035, 2.681, 8.208], [-6.293, 5.331, 8.206], [-2.519, 6.241, 8.208], [-5.036, 6.243, 8.205], [-2.519, 2.68, 8.212], [-7.552, 3.557, 9.401], [-3.774, 4.457, 9.41], [-6.298, 0.9, 9.41], [-7.557, 7.118, 9.41], [-8.813, 4.452, 9.411], [-2.52, 3.548, 9.421], [-5.033, 3.552, 9.414], [-2.518, 7.111, 9.413], [-6.293, 4.459, 9.409], [-3.778, 0.896, 9.412], [-1.254, 0.897, 9.409], [-5.033, 7.119, 9.406], [-7.108, 2.641, 12.694], [-7.512, 6.496, 12.891], [-1.61, 4.378, 12.994], [-4.209, 5.08, 13.06], [-0.097, 0.089, 13.345], [-2.516, 1.624, 13.323], [-5.193, 1.665, 14.378], [-6.412, 4.476, 14.566], [-1.7, 4.351, 15.571], [-3.955, 6.004, 15.718], [-7.371, 0.998, 15.868], [-6.636, 6.768, 16.025], [-2.486, 1.765, 16.122], [-4.728, 3.421, 16.378], [-7.511, 3.301, 17.324], [-8.808, 6.145, 17.586], [-4.016, 5.976, 18.398], [-3.768, 0.431, 18.688], [-2.169, 2.572, 18.762], [-6.453, 1.314, 19.012], [-4.85, 3.449, 19.101], [-7.119, 5.023, 19.39], [-2.326, 4.856, 20.204], [-1.111, 0.588, 20.448], [-3.886, 0.47, 21.413], [-6.128, 2.122, 21.641], [-4.5, 4.242, 21.773], [-1.247, 2.88, 21.922]]}}], "notes_on_the_results": {"notes": ["the search could add or remove atoms at the chemical potentials given, as if from a reservoir, and the interface energy includes what that gained; had the two crystals been their only source, with pure elements left over, the same cells would give 7.01 J/m², or less if those elements reacted in turn"]}, "run_times": ["structure search with the learned potential PET-MAD, 2 runs (242 to 254 atoms): 1,316 to 1,370 s each on 16 vCPUs (AMD EPYC, Intel Xeon).", "r²SCAN relaxation in our DFT code, 2 runs (242 to 254 atoms): 876 to 1,035 s each on 16 vCPUs (AMD EPYC, Intel Xeon).", "r²SCAN single point in our DFT code, 2 runs (242 to 254 atoms): 742 to 1,199 s each on 16 vCPUs (AMD EPYC, Intel Xeon)."]}